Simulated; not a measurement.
{"formula": "NH4Cl", "space_group": "P-43m", "property": "relaxed structure and ground state", "method": {"name": "AM05", "program": "VASP 6.6.1", "in_general": "The crystal is relaxed with density functional theory in VASP, a plane-wave PAW code, using AM05, a GGA functional, with spin. DFT starts from a learned potential's guess (PET-MAD or PET-OMat) where that lies near the starting structure, and from the starting structure too where the guess goes far. A few collinear magnetic orders are tried wherever a moment survives, and the relaxation keeps the starting symmetry unless such an order lowers it. All this is at 0 K, for perfectly ordered crystals, without zero-point energy, spin–orbit coupling, a Hubbard U or long-range dispersion forces. VASP gives the energies, forces and stresses, and our own optimiser moves the atoms and the cell, with the stress corrected for the finite cutoff.", "caveats": ["At room temperature it is cubic, with its NH₄ ions in two orientations at random. This is the cubic form that it takes when cold, in which they all have the same."]}, "structure": {"cell": {"a": 3.839}, "sites": [["N", "1a", 0, 0, 0], ["H", "4e", 0.1575, 0.1575, 0.1575], ["Cl", "1b", 0.5, 0.5, 0.5]], "relaxed_in": "AM05", "starting_structure": "a calculated one from the Materials Project", "before_relaxation": {"space_group": "P-43m", "cell": {"a": 3.809}, "sites": [["N", "1a", 0, 0, 0], ["H", "4e", 0.1567, 0.1567, 0.1567], ["Cl", "1b", 0.5, 0.5, 0.5]]}}, "values": {"volume_Å3_per_atom": 9.43, "density_g_per_cm3": 1.57, "band_gap_eV": 5.08, "least_direct_gap_eV": 5.08, "magnetic_order": "none"}, "notes_on_the_results": {"notes": ["Relaxed NH₄Cl: space group P-43m, 6 atoms in the primitive cell, 9.43 Å³ per atom, 1.57 g/cm³", "Neighbours: N has 4 H at 1.05 Å. H has 1 N at 1.05 Å, and faces 1 Cl at 2.28 Å (N–H···Cl 180°). Cl has 4 H at 2.28 Å.", "The strongest bonds, judged by their lengths, form separate NH₄ groups and single Cl atoms, and the shortest contact between those is H–Cl at 2.28 Å. Between atoms other than H it is N–Cl at 3.32 Å.", "Elemental Cl couldn't be calculated in AM05, so there is no formation energy.", "Magnetism: no moments survive from a start with parallel spins.", "Band gap (AM05): 5.08 eV, direct, at Γ."]}, "run_times": {"this_calculation": ["VASP, AM05 single point (6 atoms, 5×5×5 k-mesh, spin-polarised, light settings): 6 s on 16 vCPUs (AMD EPYC).", "The learned potential PET-OMat, finite-difference Hessian to precondition DFT's relaxation, 2 runs (6 atoms): 6 to 12 s each on 4 vCPUs.", "VASP, AM05 relaxation, 2 runs (6 atoms): 16 s (5×5×5 k-mesh, 4 steps) and 19 s (500 k-points, 3 steps) on 16 vCPUs (AMD EPYC).", "VASP, AM05 single point with band energies (6 atoms, 256 k-points, bands at 75 k-points): 13 s on 16 vCPUs (AMD EPYC).", "Together these used 16 vCPU-minutes."]}}